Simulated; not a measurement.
{"formula": "EuCd2P2", "space_group": "P-3m1", "property": "relaxed structure and ground state", "method": {"name": "optB88-vdW", "program": "VASP 6.6.1", "in_general": "The crystal is relaxed with density functional theory in VASP, a plane-wave PAW code, using optB88-vdW, a nonlocal van der Waals functional, with spin. DFT starts from a learned potential's guess (PET-MAD or PET-OMat) where that lies near the starting structure, and from the starting structure too where the guess goes far. A few collinear magnetic orders are tried wherever a moment survives, and the relaxation keeps the starting symmetry unless such an order lowers it. All this is at 0 K, for perfectly ordered crystals, without zero-point energy, spin–orbit coupling or a Hubbard U. VASP gives the energies, forces and stresses, and our own optimiser moves the atoms and the cell, with the stress corrected for the finite cutoff."}, "caution": "Some of these results are doubtful; see the notes after them.", "structure": {"cell": {"a": 4.357, "c": 7.056}, "sites": [["Eu", "1a", 0, 0, 0], ["Cd", "2d", "1/3", "2/3", 0.3609], ["P", "2d", "1/3", "2/3", 0.7585]], "relaxed_in": "optB88-vdW", "starting_structure": "a calculated one from the Materials Project", "before_relaxation": {"space_group": "P-3m1", "cell": {"a": 4.34, "c": 7.133}, "sites": [["Eu", "1a", 0, 0, 0], ["Cd", "2d", "1/3", "2/3", 0.3616], ["P", "2d", "1/3", "2/3", 0.753]]}}, "values": {"volume_Å3_per_atom": 23.2, "density_g_per_cm3": 6.28, "formation_energy_eV_per_atom": -0.661, "band_gap_eV": 0.0, "magnetic_order": "ferromagnetic", "net_spin_moment_μB_per_formula_unit": 6.99, "largest_atomic_spin_moment_μB": 6.76}, "notes_on_the_results": {"notes": ["Relaxed EuCd₂P₂: space group P-3m1, 5 atoms in the primitive cell, 23.20 Å³ per atom, 6.28 g/cm³", "Neighbours: Eu has 6 P at 3.04 Å and 6 Cd at 3.58 Å [EuP₆ octahedron]. Cd has 4 P (3 at 2.65 and 1 at 2.81 Å), 3 Cd at 3.19 Å and 3 Eu at 3.58 Å [CdP₄ tetrahedron]. P has 4 Cd (3 at 2.65 and 1 at 2.81 Å) and 3 Eu at 3.04 Å.", "Formation energy: −0.661 eV per atom, from bcc Eu (space group Im-3m, antiferromagnetic in optB88-vdW), hcp Cd (space group P6_3/mmc) and black P (space group Cmce; measured enthalpies usually start from red P or else from white P, which lies higher).", "Magnetism: undecided, since the lowest states are too close to rank with confidence. One has opposed spins and no net moment, and the results here are for another, which is ferromagnetic, with a net moment of 6.99 μB per formula unit (μ₀M = 0.702 T). The moments within atomic spheres, whose radii are about 0.4 of each atom's shortest bond and so grow with it, are Eu 6.76 μB.", "This is the lowest state found from five collinear starts. On the structure relaxed from parallel spins, rougher runs with fewer k-points give the states these energies in meV per Eu, by the share of Eu–Eu pairs that are opposed: parallel, 0; none at 4.36 Å and all at 7.06 Å, +3.2; 2/3 at 4.36 Å and all at 7.06 Å, +12.8; 2/3 at 4.36 Å and none at 7.06 Å, +13.4. With the full k-points, and relaxed only where that promised a gain, the best other state lies 2.6 meV per Eu higher. The list leaves out further states, from +13.6 up.", "Band gap (optB88-vdW): none, as the valence and conduction bands overlap, by at least 0.25 eV. The density of states at the Fermi level, averaged over about 0.1 eV, is 0.09 per eV per atom. Its spin polarisation is 72%, in favour of the majority spin. It isn't a half-metal: the minority spin has a gap of 0.89 eV, but the Fermi level lies 0.21 eV above it. But optB88-vdW puts europium's filled 4f states too high, which often closes a gap, and makes what is said of the two spins unreliable. The electrons here nearly fill whole bands, so the real crystal may well be a semiconductor."], "on_the_method": {"caveats": ["The density of states at the Fermi level, averaged over about 0.1 eV, is 0.09 per eV per atom. Its spin polarisation is 72%, in favour of the majority spin. It isn't a half-metal: the minority spin has a gap of 0.89 eV, but the Fermi level lies 0.21 eV above it. But optB88-vdW puts europium's filled 4f states too high, which often closes a gap, and makes what is said of the two spins unreliable."]}}, "run_times": {"this_calculation": ["VASP, optB88-vdW single point, 9 runs (spin-polarised): from 55 s (5 atoms, 243 k-points, light settings) to 4.5 min (10 atoms, 144 k-points, light settings) on 16 vCPUs, summing to 19 min.", "VASP, optB88-vdW single point (20 atoms, 128 k-points, spin-polarised, light settings): 7.3 min on 32 vCPUs (Intel Xeon).", "The learned potential PET-OMat, finite-difference Hessian to precondition DFT's relaxation (5 atoms): 12 s on 4 vCPUs (AMD EPYC).", "VASP, optB88-vdW relaxation (5 atoms, 240 k-points, spin-polarised, 3 steps): 3.0 min on 16 vCPUs (Intel Xeon).", "VASP, optB88-vdW single point with band energies (5 atoms, 450 k-points, bands at 470 k-points, spin-polarised): 5.9 min on 16 vCPUs (Intel Xeon).", "Together these used 11 vCPU-hours."]}}